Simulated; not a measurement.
{"formula": "K3NpO2F5", "space_group": "I4_1/a", "property": "core-level shift in X-ray photoemission", "of": {"line": "F 1s", "reference": "LiF, in space group 225"}, "method": {"name": "r²SCAN without spin–orbit coupling, with a core electron taken out of one atom in a supercell of 44 atoms, and the valence electrons relaxed (ΔSCF). Our own script subtracts the reference crystal's result", "program": "VASP 6.6.1, with our DFT code and pydefect 0.10.1 for a charged supercell's images", "known_error": "We have set no line of F against a measurement. Counted from the valence band's top, O's line in four ionic oxides came out 1.1 to 1.4 eV too high in our tests, and any such error in the reference's line makes this shift too low, unless this crystal shares it."}, "notes": ["The hole leaves the supercell charged. The screening part includes a correction of +0.96 eV for its periodic images, with the electrons' permittivity of 2.3 to 2.4 that our DFT code gives in PBEsol+U.", "Counted from the valence band's top, as the known error's measurements of such crystals are too, a shift tells as much of that top as of the atom's charge. Counted from the Fermi level, as most spectra are, the line would lie higher by up to that top's real distance from the conduction band. The top is r²SCAN's, whose error differs between kinds of state, so a small shift between two crystals with unlike tops may be the functional's.", "The f states of Np are treated as ordinary bands, without spin–orbit coupling or a correction for their correlation. If they lie at the valence band's top, the energy, which is counted from there, is less sure than usual.", "The reference is counted from its valence band's top, so the shift is higher than it would be from its Fermi level, by up to its gap. The reference's hole is corrected for its periodic images, and that is subtracted with it.", "The sites of F are numbered as the structure lists them, and a value without a site is the mean over its atoms.", "A positive shift is a higher binding energy than the reference's. The initial-state part is from the level's depth in the ground state, and the screening part is positive where the hole is screened less well than in the reference. Satellites, vibrations and surfaces are left out.", "The level's depth is from the crystal's own cell, and the screening part from two runs of the supercell with the same settings, with the hole and without. There the hole's atom is a species of its own, and the others may have softer PAW files.", "The reference was calculated at its measured structure.", "The remaining notes are on the crystal's structure and ground state.", "A partly filled 5f shell has several states in r²SCAN, and a calculation can end in one that is up to 0.1 eV per atom above the lowest, with another gap and another ranking of the magnetic orders.", "The ground state's moments on neptunium are the spins alone, without the orbital moments that spin–orbit coupling brings. The real moments on neptunium, and their order, may be quite different, or they may vanish.", "r²SCAN puts the filled 5f levels of neptunium too high and the empty ones too low, so the real gap may be much wider than r²SCAN's, as it was by 1.5 to 2 eV in our tests of three dioxides.", "With spin–orbit coupling a gap in r²SCAN is usually too narrow, so it needn't be nearer the real one than the gap without.", "r²SCAN can choose the wrong magnetic order, or give one to a crystal that really has none."], "caution": "The crystal's structure or ground state is in some doubt; see the notes after the results.", "structure": {"origin_choice": 2, "cell": {"a": 9.099, "c": 18.008}, "sites": [["K", "4a", 0, 0.25, 0.125], ["K", "4b", 0, 0.25, 0.625], ["K", "16f", 0.207, 0.0141, 0.4853], ["Np", "8e", 0, 0.25, 0.3514], ["O", "16f", 0.0441, 0.4424, 0.8991], ["F", "8e", 0, 0.25, 0.4796], ["F", "16f", 0.0194, 0.3961, 0.2524], ["F", "16f", 0.0541, 0.4798, 0.3936]], "relaxed_in": "r²SCAN", "starting_structure": "a measured one from the Crystallography Open Database"}, "values": {"binding_energy_shift_eV": 1.12, "initial_state_part_eV": 2.28, "screening_part_eV": -1.16, "binding_energy_shift_by_site_eV": {"F1": 0.88, "F2": 1.14, "F3": 1.21}, "initial_state_part_by_site_eV": {"F1": 2.0, "F2": 2.39, "F3": 2.31}, "screening_part_by_site_eV": {"F1": -1.12, "F2": -1.24, "F3": -1.09}, "counted_from": "the valence band's top", "reference_counted_from": "the valence band's top"}, "ground_state": {"method": "r²SCAN", "program": "our DFT code", "energy_above_hull_meV_per_atom": 0, "magnetic_order": "ferromagnetic", "kind_of_order_is_decided_in_this_method": false}, "notes_on_the_results": {"notes": ["Only the shift is given, since we have no measured line of the reference to set a scale.", "The spins were started in the crystal's ferromagnetic order. The reference, LiF, is calculated with no moments allowed, so any shift includes what the moments themselves do. With the hole, the moments of other atoms changed markedly, which they may have no time to do in photoemission, so the energy may be too low.", "The remaining notes are on the crystal's structure and ground state.", "The magnetic order is undecided, since the lowest states are too close to rank with confidence.", "The ground state's band edges weren't searched for again with spin–orbit coupling, so its gap with that may be too wide."]}, "run_times": {"this_property": ["Our DFT code, PBEsol+U DFPT permittivity and Born charges with their ground state (44 atoms, 32 k-points, spin-polarised): 37 min on 16 vCPUs (AMD EPYC).", "pydefect, image-charge correction, 2 runs: 2 s each on 4 vCPUs (AMD EPYC).", "Our DFT code, r²SCAN DFPT permittivity and Born charges with their ground state (2 atoms, 8×8×8 k-mesh, further k-points of its own for the field's response): 19 s on 4 vCPUs (Intel Xeon).", "Its runs, timed or not, include those on its reference."]}}